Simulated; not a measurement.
{"formula": "Sc3PtAl3Si2", "space_group": "P-62m", "property": "plasma frequency and Fermi velocity", "method": {"name": "r²SCAN", "program": "The DFT code and BoltzTraP2 26.3.1", "known_error": "In our tests on 28 metals, its plasma frequencies missed the measured ones by 13% in the median and were mostly too high, most of all in the magnets Fe and FeSn, at 1.7 and 2.6 times the measured."}, "notes": ["BoltzTraP2 interpolated the bands from 126 irreducible k-points. The sums over the Fermi surface are at 300 K, without spin–orbit coupling. The plasma frequency is Drude's, unscreened. All electrons are taken to have one mean free path λ, which isn't calculated. Correlations that make electrons heavier are left out."], "structure": {"cell": {"a": 6.62, "c": 4.053}, "sites": [["Sc", "3f", 0.4195, 0, 0], ["Pt", "1a", 0, 0, 0], ["Al", "3g", 0.7575, 0, 0.5], ["Si", "2d", "1/3", "2/3", 0.5]], "relaxed_in": "r²SCAN", "starting_structure": "a calculated one from the Open Quantum Materials Database"}, "values": {"plasma_frequency_eV": 3.24, "rms_fermi_velocity_1e5_m_per_s": 4.07, "resistivity_times_mean_free_path_1e-16_ohm_m2": 20.5, "lowest_plasma_frequency_eV": 2.78, "highest_plasma_frequency_eV": 3.44, "resistivity_times_mean_free_path_along_best_axis_1e-16_ohm_m2": 18.8, "resistivity_times_mean_free_path_along_worst_axis_1e-16_ohm_m2": 25.1}, "ground_state": {"method": "r²SCAN", "program": "dft", "energy_above_hull_meV_per_atom": 0, "magnetic_order": "none"}, "notes_on_the_results": {"notes": ["The plasma frequency is 3.44 eV in the ab plane and 2.78 along c, with a root mean square of 3.24. On their own k-mesh, these sums have 0.41 states per eV and atom at the Fermi level.", "The resistivity times λ is 18.8 × 10⁻¹⁶ Ω m² in the ab plane and 25.1 along c, with a harmonic mean of 20.5."]}, "run_times": {"this_property": ["r²SCAN single point with band energies, 2 runs (9 atoms, 360 k-points): 20 s (bands at 56 k-points) and 24 s (bands at 126 k-points) on 4 vCPUs (AMD EPYC).", "r²SCAN single point with band energies (9 atoms, 360 k-points, bands at 320 k-points): 20 s on 16 vCPUs (AMD EPYC).", "BoltzTraP2, band interpolation and Boltzmann transport, 2 runs (9 atoms, 5 bands): 4 s (56 irreducible k-points) and 5 s (126 irreducible k-points) on 4 vCPUs (Intel Xeon).", "Together these used 8.9 vCPU-minutes."]}}